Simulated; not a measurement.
{"formula": "In2Se", "space_group": "Cmcm", "property": "electric field gradients and quadrupole couplings", "method": {"name": "r²SCAN+rVV10", "program": "dft", "known_error": "In our tests on 74 crystals, 83 quadrupole couplings of various elements lay typically 10% from the measured ones, and within 25% four times in five, though small ones can be far off."}, "notes": ["The gradients are for atoms at rest. Vzz is the tensor's principal value of largest size. A coupling is the size of eQVzz/h, for the isotope's tabulated quadrupole moment Q (Stone, IAEA, INDC(NDS)-0833, 2021). A site's number counts its element's sites in the structure's order.", "Spin–orbit coupling is left out, which can move the gradients at and beside In. In our tests it moved some heavy elements' by next to nothing, and Bi's in Bi₂Se₃ by over half."], "caution": "Some of these results are doubtful; see the notes after them.", "values": {"sites": {"In1": {"Vzz_1e21_V_per_m2": -13.4, "asymmetry": 0.16, "Vzz_axis": "along c (towards a neighbouring In)", "isotope": "115In", "quadrupole_coupling_size_MHz": 251, "highest_NQR_line_MHz": 41.7}, "In2": {"Vzz_1e21_V_per_m2": -4.71, "asymmetry": 0.52, "Vzz_axis": "along b", "isotope": "115In", "quadrupole_coupling_size_MHz": 87.9, "highest_NQR_line_MHz": 14.3}, "Se": {"Vzz_1e21_V_per_m2": -10.3, "asymmetry": 0.01}}}, "structure": {"cell": {"a": 4.102, "b": 12.685, "c": 6.046}, "sites": [["In", "4c", 0, 0.0151, 0.25], ["In", "4c", 0, 0.3334, 0.25], ["Se", "4c", 0, 0.6768, 0.25]], "relaxed_in": "r²SCAN+rVV10", "starting_structure": "a calculated one from the Alexandria database"}, "ground_state": {"method": "r²SCAN+rVV10", "program": "dft", "energy_above_hull_meV_per_atom": 35, "magnetic_order": "none"}, "notes_on_the_results": {"notes": ["By Löwdin's projections, In1's p orbital along the axis of Vzz holds 0.69 electrons, and the two across it 0.51 each on average; In2's p orbital along the axis of Vzz holds 0.52 electrons, and the two across it 0.45 each on average. These counts move charge from anions to cations, so they compare only between sites with like neighbours, and to about 0.03 electron. In our tests an imbalance of under 0.2 electron followed the gradient poorly.", "At Se, a coarser mesh of k-points may change the gradient by up to a quarter, or by 0.04 × 10²¹ V/m² where it is small."]}, "run_times": {"this_property": ["r²SCAN+rVV10 single point with electric field gradients, 2 runs (6 atoms): 9 s (1,280 k-points) and 14 s (2,700 k-points) on 16 vCPUs (AMD EPYC).", "r²SCAN+rVV10 single point (6 atoms, 560 k-points): 25 s on 4 vCPUs (AMD EPYC).", "Together these used 7.8 vCPU-minutes."]}}